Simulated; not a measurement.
{"property": "core-level binding energies and their shifts (XPS)", "surface": "bare Co(0001)", "species": "W(CO)6 (hexacarbonyltungsten), after a reaction on the surface. It is split into C5O5W (bonded to the surface's Co) and CO (bonded to the surface's Co). Within the adsorbate 1 W–C bond opened.", "structure_from": "r²SCAN+rVV10 in our DFT code relaxed it, after a search with a learned potential. That search was for the whole adsorbate and met this product on the way, so other products may lie lower, and the barrier to it wasn't calculated. In that functional it lies at -2.93 eV from the clean slab and the free adsorbate.", "series": ["Core levels of the products of the adsorption of the metal carbonyls on bare Co(0001), changing the metal", "Core levels of the products of the adsorption of compounds of W on bare Co(0001), changing the ligands", "Core levels of the products of the adsorption of W(CO)6 on the close-packed faces of bare metals, changing the metal", "Core levels of the products of the adsorption of W(CO)6 on the metals, nitrides and oxides that meet in selective deposition, changing the surface"], "slab": "The slab was cut from the bulk crystal, with 4 atomic layers. The lowest 2 are held at the bulk's places. Here its cell has 64 Co, W, 6 C and 6 O in all, on 0.84 nm², which makes 1.19 of the added species per nm².", "definition": "A binding energy is the energy that takes one electron out of that atom's core shell, with the other electrons relaxed and the nuclei held, as in the main line of an X-ray photoelectron spectrum (XPS). It counts from the Fermi level. For a shift from a gas, the clean face's work function is added. A shift is this line less the other, so that a positive one is a higher binding energy. Its initial-state part is the change in the depth of the shell's Kohn–Sham level without a hole, and its final-state part is the rest, which is negative where the hole is better screened. Satellites, multiplets and vibrations are left out.", "method": "Plane-wave PAW DFT in VASP 6.6.1, in r²SCAN, RPBE and PBEsol, all on that one structure, with a cutoff of 450 eV, real-space projectors, Gaussian smearing of 0.15 eV, a shifted 3×3 mesh, and the Coulomb kernel cut off across the vacuum. The PAW files are Co, W_sv_GW, C and O. Each energy is the difference of two self-consistent total energies, with and without the hole (ΔSCF). The hole is spherical and has no spin, and the rest of the core is frozen. The runs are spin-polarised, with a free moment. The electron goes to the Fermi level. Our own classical correction, for a charge and its mirror image with the calculated dipole, takes out the repulsion of the hole's periodic images. Charges are Bader's, from critic2, and count the hole's own. They're only a rough guide to a shift, since a hole makes its atom's basin swell, and the border between two atoms of one element moves easily. So a species' gain of Bader electrons overstates what the hole draws from the slab, most of all where its atom is bonded to the surface. A bond here is a distance within about 0.4 Å of the sum of two covalent radii.", "scale": "The calculation gives only differences, so each functional is made to match one measured line of each element, which no shift depends on: W 4f7/2 at 31.4 eV from the Fermi level in tungsten (as given by the X-Ray Data Booklet); O 1s at 539.9 eV in H2O gas (as given by Ozaki et al., 2016); C 1s at 290.84 eV in CH4 gas (as given by Wang and Chong, 2025); Co 2p3/2 at 778.06 eV from the Fermi level in CoTe₂ (as given by Shelke et al., 2025).", "known_errors": "Our lab check was on faces of metals, clean and with atoms or small molecules. r²SCAN missed 19 measured shifts of the substrate's own top atoms by 0.07 eV on average, or 20% of their mean size (RPBE by 0.06 eV and PBEsol by 0.06 eV), and by 0.1 at most, and had the right sign in 15 of the 15 of 0.2 eV or more. It missed 34 binding energies by 0.20 eV on average, or 0.05% (RPBE by 0.26 eV and PBEsol by 0.27 eV), and by 0.7 at most. In a change of those from one species or surface to another it missed by 0.29 eV, or 23% of the changes' mean size. That met our own marks. It had no case like this one, with such a species on this sort of substrate, so these values' errors may be larger. A transition metal's own line in a compound is less sure: r²SCAN missed 6 measured shifts of Ti, Cr, Fe and Co between gases by 0.45 eV on average, or 18% (HSE06 by 0.30 eV). The scale of W and Co is set in a metallic crystal, and carries over to other materials less well. On such scales r²SCAN's binding energies of gases were off from measurements by -0.1 to +0.1 eV for Sn, -1.2 to -0.3 eV for Ti, -1.1 to -0.3 eV for Cr, +0.3 to +0.4 eV for Fe and +0.2 to +0.9 eV for Co (at most 0.3%), and no other element was tested. A distance between such a line and another element's has that error too, and shifts between like compounds should be surer. On the molecules by which we chose the PAW files, r²SCAN's shifts differed on average from those of all-electron PySCF, whose whole core relaxes, by 0.07 eV for W (1%; 4 molecules; 0.03 eV in the final-state part alone), 0.03 eV for O (2%; 8 molecules; 0.05 eV in the final-state part alone), 0.05 eV for C (1%; 10 molecules; 0.03 eV in the final-state part alone) and 0.04 eV for Co (5%; 2 molecules; 0.17 eV in the final-state part alone). In tests on Al, Cu or Ru, a line moved by 0.02 eV on average and 0.07 at most with the holes twice as far apart, at the same coverage (6 holes, in PBEsol); by 0.01 eV on average and 0.02 at most with a finer k-mesh (6 holes, in PBEsol); by 0.04 eV on average and 0.14 at most with a cutoff of 600 eV and exact projectors (6 holes, in r²SCAN). At the top of a tall species the holes' distance moved one by 0.11 eV. No thicker slab of a metal was tested. No shift of a surface species from a free molecule was checked against measurements, and such a one also has the error of the face's vacuum level. The lines are for this coverage, and include the field of the species in the other cells. In three PBEsol tests outside metals, a quarter of the coverage moved a line by 0.14 to 0.37 eV, or 14 to 27% of the species' change to the vacuum level. A line also depends on its structure: bonds 0.02 Å shorter moved one molecule's Hf 4f by 0.22 eV.", "substrate": {"about": "Its own lines are of a hole in a supercell of 36 atoms of the bulk crystal, at the slab's calculated lattice. The scales' crystals have lattices of their own, so even a pure metal's line can differ a little from the one that sets its scale.", "binding_energy_eV": {"Co 2p3/2": {"r²SCAN": 778.42, "RPBE": 778.29, "PBEsol": 778.35}}, "clean_face's_work_function_eV": {"r²SCAN": 5.01, "RPBE": 4.78, "PBEsol": 5.1}, "work_function_with_the_species_in_r²SCAN_eV": 5.46}, "lines": [{"line": "W 4f7/2", "atom": "W1", "which_is": "W in C5O5W, bonded to 5 C, and to 3 Co of the surface", "atoms_like_it_with_itself": 1, "bond_lengths_ang": {"C": [2.01, 2.04, 2.05, 2.11, 2.16], "surface Co": [2.52, 2.59, 2.9]}, "height_over_the_clean_face's_outermost_heavy_atom_ang": 2.2, "binding_energy_eV": {"r²SCAN": 30.96, "RPBE": 30.98, "PBEsol": 30.95}, "in_r²SCAN": {"bader_charge_without_and_with_the_hole_e": [1.36, 0.98], "species'_gain_of_bader_electrons_with_the_hole": 1.04, "correction_for_the_hole's_images_already_included_eV": -0.01}}, {"line": "O 1s", "atom": "O2", "which_is": "O in C5O5W, bonded to C, and to Co of the surface", "atoms_like_it_with_itself": 1, "bond_lengths_ang": {"C": [1.22], "surface Co": [2.09]}, "height_over_the_clean_face's_outermost_heavy_atom_ang": 2.1, "binding_energy_eV": {"r²SCAN": 530.86, "RPBE": 530.89, "PBEsol": 531.01}, "in_r²SCAN": {"bader_charge_without_and_with_the_hole_e": [-1.14, -0.77], "species'_gain_of_bader_electrons_with_the_hole": 0.9, "correction_for_the_hole's_images_already_included_eV": 0.0}}, {"line": "O 1s", "atom": "O3", "which_is": "O in C5O5W, bonded to C, and to Co of the surface", "atoms_like_it_with_itself": 1, "bond_lengths_ang": {"C": [1.21], "surface Co": [2.15]}, "height_over_the_clean_face's_outermost_heavy_atom_ang": 2.1, "binding_energy_eV": {"r²SCAN": 531.38, "RPBE": 531.36, "PBEsol": 531.47}, "in_r²SCAN": {"bader_charge_without_and_with_the_hole_e": [-1.17, -0.77], "species'_gain_of_bader_electrons_with_the_hole": 0.89, "correction_for_the_hole's_images_already_included_eV": 0.0}}, {"line": "C 1s", "atom": "C4", "which_is": "C in C5O5W, bonded to O and W, and to 3 Co of the surface", "atoms_like_it_with_itself": 1, "bond_lengths_ang": {"O": [1.22], "W": [2.16], "surface Co": [2.0, 2.14, 2.27]}, "height_over_the_clean_face's_outermost_heavy_atom_ang": 1.7, "binding_energy_eV": {"r²SCAN": 285.23, "RPBE": 285.21, "PBEsol": 285.42}, "in_r²SCAN": {"bader_charge_without_and_with_the_hole_e": [0.38, -0.29], "species'_gain_of_bader_electrons_with_the_hole": 1.09, "moment_without_and_with_the_hole_muB": [-0.06, -0.12], "correction_for_the_hole's_images_already_included_eV": 0.0}}, {"line": "C 1s", "atom": "C5", "which_is": "C in C5O5W, bonded to O and W, and to 2 Co of the surface", "atoms_like_it_with_itself": 1, "bond_lengths_ang": {"O": [1.21], "W": [2.11], "surface Co": [1.95, 2.38]}, "height_over_the_clean_face's_outermost_heavy_atom_ang": 1.7, "binding_energy_eV": {"r²SCAN": 285.49, "RPBE": 285.41, "PBEsol": 285.62}, "in_r²SCAN": {"bader_charge_without_and_with_the_hole_e": [0.49, -0.19], "species'_gain_of_bader_electrons_with_the_hole": 1.06, "correction_for_the_hole's_images_already_included_eV": 0.0}}, {"line": "C 1s", "atom": "C6", "which_is": "C in CO, bonded to O, and to Co of the surface", "atoms_like_it_with_itself": 1, "bond_lengths_ang": {"O": [1.15], "surface Co": [1.74]}, "height_over_the_clean_face's_outermost_heavy_atom_ang": 1.9, "binding_energy_eV": {"r²SCAN": 285.72, "RPBE": 285.58, "PBEsol": 285.78}, "in_r²SCAN": {"bader_charge_without_and_with_the_hole_e": [0.88, 0.21], "species'_gain_of_bader_electrons_with_the_hole": 1.11, "moment_without_and_with_the_hole_muB": [-0.03, -0.11], "correction_for_the_hole's_images_already_included_eV": 0.0}}, {"line": "O 1s", "atom": "O7", "which_is": "O in CO, bonded to C", "atoms_like_it_with_itself": 1, "bond_lengths_ang": {"C": [1.15]}, "height_over_the_clean_face's_outermost_heavy_atom_ang": 3.0, "binding_energy_eV": {"r²SCAN": 531.92, "RPBE": 531.88, "PBEsol": 531.96}, "in_r²SCAN": {"bader_charge_without_and_with_the_hole_e": [-1.14, -0.72], "species'_gain_of_bader_electrons_with_the_hole": 1.03, "correction_for_the_hole's_images_already_included_eV": -0.01}}, {"line": "C 1s", "atom": "C8", "which_is": "C in C5O5W, bonded to O and W", "atoms_like_it_with_itself": 3, "bond_lengths_ang": {"O": [1.15], "W": [2.04]}, "height_over_the_clean_face's_outermost_heavy_atom_ang": 3.1, "binding_energy_eV": {"r²SCAN": 285.67, "RPBE": 285.47, "PBEsol": 285.68}, "in_r²SCAN": {"bader_charge_without_and_with_the_hole_e": [0.84, 0.18], "species'_gain_of_bader_electrons_with_the_hole": 0.96, "moment_without_and_with_the_hole_muB": [0.01, -0.18], "range_of_the_like_atoms'_initial-state_shifts_from_this_one_eV": [-0.19, 0.04], "correction_for_the_hole's_images_already_included_eV": 0.0}}, {"line": "O 1s", "atom": "O9", "which_is": "O in C5O5W, bonded to C", "atoms_like_it_with_itself": 3, "bond_lengths_ang": {"C": [1.15]}, "height_over_the_clean_face's_outermost_heavy_atom_ang": 3.6, "binding_energy_eV": {"r²SCAN": 532.16, "RPBE": 532.06, "PBEsol": 532.13}, "in_r²SCAN": {"bader_charge_without_and_with_the_hole_e": [-1.12, -0.73], "species'_gain_of_bader_electrons_with_the_hole": 0.91, "range_of_the_like_atoms'_initial-state_shifts_from_this_one_eV": [-0.19, 0.09], "correction_for_the_hole's_images_already_included_eV": -0.01}}, {"line": "Co 2p3/2", "atom": "Co10", "which_is": "surface Co bonded to 9 Co, and to O and C of the species", "atoms_like_it_with_itself": 2, "bond_lengths_ang": {"Co": "2.40 to 2.52", "species O": [2.15], "species C": [2.38]}, "height_over_the_clean_face's_outermost_heavy_atom_ang": 0.1, "doubt": "The atom has a moment, so its measured line is split by the hole's spin, and this is only about the mean of those parts.", "binding_energy_eV": {"r²SCAN": 778.28, "RPBE": 778.08, "PBEsol": 778.15}, "shifts": [{"from": "the substrate's own line", "eV": {"r²SCAN": -0.14, "RPBE": -0.21, "PBEsol": -0.2}, "initial-state_part_in_r²SCAN_eV": -0.15, "final-state_part_in_r²SCAN_eV": 0.01}], "in_r²SCAN": {"bader_charge_without_and_with_the_hole_e": [0.17, 0.05], "moment_without_and_with_the_hole_muB": [1.84, 0.51], "correction_for_the_hole's_images_already_included_eV": 0.0}}, {"line": "Co 2p3/2", "atom": "Co11", "which_is": "surface Co bonded to 9 Co, and to C and W of the species", "atoms_like_it_with_itself": 2, "bond_lengths_ang": {"Co": "2.39 to 2.58", "species C": [1.95], "species W": [2.52]}, "height_over_the_clean_face's_outermost_heavy_atom_ang": 0.0, "doubt": "The atom has a moment, so its measured line is split by the hole's spin, and this is only about the mean of those parts.", "binding_energy_eV": {"r²SCAN": 778.37, "RPBE": 778.31, "PBEsol": 778.36}, "shifts": [{"from": "the substrate's own line", "eV": {"r²SCAN": -0.05, "RPBE": 0.02, "PBEsol": 0.01}, "initial-state_part_in_r²SCAN_eV": -0.09, "final-state_part_in_r²SCAN_eV": 0.04}], "in_r²SCAN": {"bader_charge_without_and_with_the_hole_e": [-0.06, -0.13], "moment_without_and_with_the_hole_muB": [1.46, 0.29], "correction_for_the_hole's_images_already_included_eV": 0.0}}, {"line": "Co 2p3/2", "atom": "Co12", "which_is": "surface Co bonded to 9 Co, and to C of the species", "atoms_like_it_with_itself": 2, "bond_lengths_ang": {"Co": "2.46 to 2.57", "species C": [2.0]}, "height_over_the_clean_face's_outermost_heavy_atom_ang": 0.2, "doubt": "The atom has a moment, so its measured line is split by the hole's spin, and this is only about the mean of those parts.", "binding_energy_eV": {"r²SCAN": 778.21, "RPBE": 778.09, "PBEsol": 778.14}, "shifts": [{"from": "the substrate's own line", "eV": {"r²SCAN": -0.21, "RPBE": -0.2, "PBEsol": -0.21}, "initial-state_part_in_r²SCAN_eV": -0.21, "final-state_part_in_r²SCAN_eV": 0.0}], "in_r²SCAN": {"bader_charge_without_and_with_the_hole_e": [0.12, 0.01], "moment_without_and_with_the_hole_muB": [1.61, 0.32], "range_of_the_like_atoms'_initial-state_shifts_from_this_one_eV": [0.0, 0.19], "correction_for_the_hole's_images_already_included_eV": 0.0}}, {"line": "Co 2p3/2", "atom": "Co13", "which_is": "surface Co bonded to 9 Co, and to W of the species", "atoms_like_it_with_itself": 1, "bond_lengths_ang": {"Co": "2.43 to 2.50", "species W": [2.9]}, "height_over_the_clean_face's_outermost_heavy_atom_ang": 0.1, "doubt": "The atom has a moment, so its measured line is split by the hole's spin, and this is only about the mean of those parts.", "binding_energy_eV": {"r²SCAN": 778.31, "RPBE": 778.12, "PBEsol": 778.17}, "shifts": [{"from": "the substrate's own line", "eV": {"r²SCAN": -0.11, "RPBE": -0.17, "PBEsol": -0.18}, "initial-state_part_in_r²SCAN_eV": -0.03, "final-state_part_in_r²SCAN_eV": -0.08}], "in_r²SCAN": {"bader_charge_without_and_with_the_hole_e": [0.02, -0.09], "moment_without_and_with_the_hole_muB": [1.89, 0.5], "correction_for_the_hole's_images_already_included_eV": 0.0}}], "agreement_of_the_functionals": {"shifts_whose_sign_they_agree_on": 3, "shifts_whose_sign_they_disagree_on": 0, "other_shifts_within_0.1_eV_of_zero_in_one_or_more": 1, "their_mean_span": "0.05 eV, or 41% of the shifts' mean size"}, "clean_face's_top_atoms'_binding_energies_in_r²SCAN_eV": ["Co bonded to 9 Co, 0.0 Å deep: 778.28", "Co bonded to 12 Co, 1.9 Å deep: 778.47"], "structure": {"about": "In Å, with z along the outward normal. The atoms with lines are numbered, and the rest of the species and the slab's nearest atoms follow.", "cell_ang": [[9.853, 0.0, 0.0], [-4.927, 8.533, 0.0], [0.0, 0.0, 21.0]], "atoms": ["W1 0.00 0.00 0.00", "O2 -0.81 -3.09 -0.07", "O3 -2.10 2.43 -0.09", "C4 -0.75 -1.96 -0.52", "C5 -1.39 1.52 -0.45", "C6 4.35 0.87 -0.33", "O7 4.41 0.83 0.82", "C8 1.04 1.51 0.87", "O9 1.62 2.36 1.39", "Co10 -1.94 3.13 -2.11", "Co11 -0.69 1.01 -2.20", "Co12 -1.86 -1.19 -1.99", "Co13 1.76 0.91 -2.11", "C 1.48 -1.15 0.83", "O 2.29 -1.78 1.32", "C -1.15 -0.22 1.63", "O -1.85 -0.34 2.52", "Co 4.25 0.93 -2.07", "Co -0.67 -3.36 -2.13", "Co 0.58 -1.23 -2.21", "Co -1.92 1.68 -4.13", "Co 0.57 1.65 -4.13", "Co -3.12 5.21 -2.26", "Co -0.69 -0.47 -4.10", "Co 0.57 3.09 -2.23", "Co 1.77 -0.46 -4.11", "Co -3.14 3.78 -4.13", "Co -4.39 3.07 -2.25", "Co 3.01 -1.19 -2.20", "Co -0.67 5.22 -2.23", "Co -0.70 3.79 -4.13", "Co -3.15 0.92 -2.23", "Co 3.02 1.64 -4.10", "Co 3.00 3.05 -2.22", "Co -4.34 -1.19 -2.21", "Co -1.90 -2.58 -4.07", "Co -3.17 -3.32 -2.21", "Co -3.13 -0.48 -4.11", "Co -1.91 5.94 -4.15", "Co 4.25 -0.47 -4.11", "Co -4.39 1.64 -4.13"]}, "run_times": ["the ground state of a slab in VASP, in PBEsol and then RPBE and then r²SCAN (77 atoms): 6,571 s on 16 vCPUs (AMD EPYC).", "a core hole of a slab in VASP, in PBEsol and then RPBE and then r²SCAN, 13 runs (77 atoms): 4,230 to 6,571 s each on 16 vCPUs (AMD EPYC, Intel Xeon)."]}